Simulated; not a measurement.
{"formula": "C9H18B10", "space_group": "P-1", "property": "band gap", "method": {"name": "HSE06, without phonons or spin–orbit coupling, but for the values that name the coupling", "program": "dft", "known_error": "In our tests on crystals of molecules or rare-gas atoms, HSE06's gap was 2 to 4.6 eV narrower than our G₀W₀'s and 3.8 narrower than one measured band gap, though 0.3 above one edge of absorption."}, "notes": ["HSE06's band edges were sought on its k-mesh, at points where the ground state's bands lie at or near their edges, and where its own levels pointed to a narrower gap. So a place that symmetry doesn't fix is usually taken from those bands, and is only rough.", "Coordinates of k are in the reciprocal axes of the conventional cell."], "structure": {"cell": {"a": 6.557, "b": 10.101, "c": 10.318, "alpha": 89.3, "beta": 74.73, "gamma": 83.9}, "sites": [["C", "2i", 0.0002, 0.2267, 0.2912], ["C", "2i", 0.0483, 0.3383, 0.357], ["C", "2i", 0.1009, 0.1856, 0.1642], ["C", "2i", 0.2491, 0.2715, 0.074], ["C", "2i", 0.2458, 0.3808, 0.3351], ["C", "2i", 0.2882, 0.2441, 0.9232], ["C", "2i", 0.3443, 0.2091, 0.6179], ["C", "2i", 0.4354, 0.3205, 0.2434], ["C", "2i", 0.4425, 0.2588, 0.1266], ["H", "2i", 0.0033, 0.3608, 0.6523], ["H", "2i", 0.0378, 0.0697, 0.6805], ["H", "2i", 0.075, 0.6178, 0.558], ["H", "2i", 0.0744, 0.0911, 0.1266], ["H", "2i", 0.1025, 0.7521, 0.0543], ["H", "2i", 0.1218, 0.8312, 0.6504], ["H", "2i", 0.1436, 0.4802, 0.8922], ["H", "2i", 0.1768, 0.3749, 0.0925], ["H", "2i", 0.1994, 0.0047, 0.9371], ["H", "2i", 0.2653, 0.4556, 0.4043], ["H", "2i", 0.2622, 0.7947, 0.4071], ["H", "2i", 0.3626, 0.1975, 0.5112], ["H", "2i", 0.3696, 0.911, 0.1158], ["H", "2i", 0.4055, 0.6161, 0.1423], ["H", "2i", 0.4348, 0.4453, 0.5969], ["H", "2i", 0.4162, 0.677, 0.7286], ["H", "2i", 0.4131, 0.7985, 0.93], ["H", "2i", 0.4923, 0.9725, 0.6449], ["B", "2i", 0.0663, 0.2381, 0.8671], ["B", "2i", 0.1275, 0.3081, 0.7059], ["B", "2i", 0.1481, 0.1329, 0.7234], ["B", "2i", 0.2135, 0.3777, 0.8351], ["B", "2i", 0.2473, 0.0937, 0.8637], ["B", "2i", 0.3868, 0.3585, 0.6732], ["B", "2i", 0.4207, 0.0751, 0.7014], ["B", "2i", 0.4316, 0.7852, 0.3292], ["B", "2i", 0.4852, 0.3199, 0.8148], ["B", "2i", 0.4942, 0.8559, 0.1681]], "relaxed_in": "r²SCAN+rVV10", "starting_structure": "a measured one from the Crystallography Open Database"}, "values": {"band_gap_eV": 4.49, "gap_type": "indirect, but nearly direct", "valence_top_at": "near k = (0.1, 0.33, 0.4)", "conduction_bottom_at": "zone-boundary point k = (0.5, 0, 0.5)", "least_direct_gap_eV": 4.51, "least_direct_gap_at": "zone-boundary point k = (0.5, 0.5, 0.5)", "band_gap_with_spin_orbit_eV": 4.49}, "ground_state": {"method": "r²SCAN+rVV10", "program": "dft", "energy_above_hull_meV_per_atom": 133, "band_gap_eV": 3.7, "magnetic_order": "none"}, "notes_on_the_results": {"notes": ["Spin–orbit coupling doesn't change the gap in r²SCAN on this structure, and so is taken not to change HSE06's."]}, "run_times": {"this_property": ["HSE06 single point with band energies (74 atoms, 12 k-points, bands at 7 k-points): 19 s on 32 vCPUs (AMD EPYC).", "r²SCAN single point, 2 runs (74 atoms): 6 s (16 k-points) and 25 s (60 k-points) on 16 vCPUs.", "r²SCAN single point with band energies, 2 runs (74 atoms, 16 k-points): 23 s (bands at 31 k-points) and 30 s (bands at 96 k-points) on 16 vCPUs.", "r²SCAN+SOC single point with band energies (74 atoms, 16 k-points, with a search for the band edges over many further k-points): 22 s on 16 vCPUs (AMD EPYC).", "Together these used 38 vCPU-minutes.", "Of these, the runs added for a study of the band edges with spin–orbit coupling (methods run: r²SCAN, r²SCAN+SOC) used 28 vCPU-minutes.", "A calculation may also rest on runs that weren't added for it."]}}